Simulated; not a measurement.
{"formula": "TiPd6Te", "space_group": "P4/mmm", "property": "Bader charges", "method": {"name": "r²SCAN, with Bader's analysis of the density", "program": "our DFT code", "known_error": "In our tests on over 100 crystals, our DFT code's and VASP's mean charges of an element differed by 0.01 e in the median, and by about 0.3 e at most, in perchlorates, where our DFT code's match a calculation with all the electrons."}, "notes": ["Sites are numbered by element in the order of the structure's list, and are given only where an element's atoms differ by 0.05 e or more.", "A Bader charge is not an oxidation state: in a salt it's usually smaller, and in an alloy it also counts how the atoms share the space.", "Our own script averages the atoms' charges, and gives any maximum of the density on a bond between two like atoms of a non-metal or metalloid to those atoms.", "Electrons between the atoms, as in an electride, count as an atom's unless the density has a maximum there.", "The values leave out spin–orbit coupling."], "values": {"mean_charges_e": {"Ti": 1.6, "Pd": -0.3, "Te": 0.19}, "charges_of_unlike_sites_e": {"Pd1": -0.4, "Pd2": -0.13, "Pd3": -0.31}, "mean_basin_volumes_Å3": {"Ti": 9.5, "Pd": 16.2, "Te": 19.8}}, "structure": {"cell": {"a": 3.965, "c": 8.046}, "sites": [["Ti", "1a", 0, 0, 0], ["Pd", "1c", 0.5, 0.5, 0], ["Pd", "1d", 0.5, 0.5, 0.5], ["Pd", "4i", 0, 0.5, 0.2316], ["Te", "1b", 0, 0, 0.5]], "relaxed_in": "r²SCAN", "starting_structure": "a calculated one from the Alexandria database"}, "ground_state": {"method": "r²SCAN", "program": "our DFT code", "energy_above_hull_meV_per_atom": 60, "magnetic_order": "none"}, "run_times": {"this_property": ["Our DFT code, r²SCAN single point with Bader charges (8 atoms, 648 k-points): 20 s on 4 vCPUs (AMD EPYC)."]}}